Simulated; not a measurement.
{"formula": "K3LaP2S8", "space_group": "P2_1/c", "property": "orbital make-up of the electronic states", "method": {"name": "r²SCAN+rVV10, with Löwdin's projections of the states", "program": "our DFT code", "known_error": "In our tests on 61 crystals, our DFT code and VASP agreed within 0.05 eV on a centre and 1 point on a share nine times in ten, but another choice of orbitals often changes a share by 10 to 60% of itself, and typically moves a centre by 0.1 eV, or by 0.3 for an early metal's d and 0.7 for a metal's p."}, "notes": ["Our DFT code projects the states on free atoms' orbitals, made orthogonal by Löwdin's method, and our own script averages over energy, so counts and shares are approximate.", "A shell's centre is the mean energy of the middle 80% of its filled states, over all its element's atoms, and its marks are the means around their 10% and 90% points. Its count includes its share of the bonds, so a formally empty shell has one too.", "Energies are from the valence-band top, and states are counted down to −12 eV, or −17 for K 3p, La 5d, P 3p and S 3p. A shell may have gaps between its marks, so its centre is a mean and needn't be a level. Weight in a distant band can pull a mark far out, and the centre too.", "The shares of the highest filled and the lowest empty state are means over any states that are degenerate with them. Those within 0.3 eV can differ, since a flatter band nearby can outweigh that state.", "The rest of the states lies in shells that aren't named, such as most elements' outer s, or in no orbital, as between the atoms. Most metals' empty p shells aren't projected on, so their neighbours' counts and shares take in part of that weight.", "The d shell of La is wide enough to take in part of the neighbours' states, so its weight in the filled states can be too high.", "The f shell of La is empty in the free atom, so its count is mixed in from other states, and its weight in the filled states depends much on the projection.", "r²SCAN puts the empty f levels of La too low, so their share of the lowest empty states can be too high.", "The remaining notes are on the crystal's structure and ground state.", "The gap in r²SCAN+rVV10 is typically 20 to 30% too narrow, by our tests."], "values": {"filled_shells": {"K 3p": {"electrons_per_atom": 6.0, "centre_eV": -12.92, "lower_mark_eV": -13.2, "upper_mark_eV": -12.3}, "La 5d": {"electrons_per_atom": 1.7, "centre_eV": null, "lower_mark_eV": null, "upper_mark_eV": -0.7}, "La 4f": {"electrons_per_atom": 0.2, "centre_eV": -1.2, "lower_mark_eV": -3.6, "upper_mark_eV": -0.3}, "P 3p": {"electrons_per_atom": 2.8, "centre_eV": null, "lower_mark_eV": null, "upper_mark_eV": -4.3}, "S 3p": {"electrons_per_atom": 4.7, "centre_eV": -2.04, "lower_mark_eV": -5.4, "upper_mark_eV": -0.5}}, "shares_within_0.3_eV_of_the_valence_band_top_percent": {"S 3p": 95, "La 5d": 1, "La 4f": 1, "the rest": 2}, "shares_within_0.3_eV_of_the_conduction_band_bottom_percent": {"S 3p": 31, "La 4f": 17, "La 5d": 14, "P 3p": 3, "the rest": 36}, "shares_of_the_highest_filled_state_percent": {"S 3p": 96, "La 4f": 2, "La 5d": 1, "the rest": 1}, "shares_of_the_lowest_empty_state_percent": {"S 3p": 34, "La 5d": 15, "La 4f": 10, "P 3p": 2, "the rest": 39}}, "structure": {"cell": {"a": 9.12, "b": 16.948, "c": 9.411, "beta": 90.95}, "sites": [["K", "4e", 0.1183, 0.211, 0.3716], ["K", "4e", 0.2288, 0.0262, 0.9833], ["K", "4e", 0.3819, 0.7033, 0.6252], ["La", "4e", 0.2739, 0.5143, 0.0309], ["P", "4e", 0.0225, 0.6008, 0.7739], ["P", "4e", 0.4893, 0.105, 0.2502], ["S", "4e", 0.0376, 0.0197, 0.313], ["S", "4e", 0.0645, 0.6282, 0.5712], ["S", "4e", 0.1615, 0.6601, 0.9089], ["S", "4e", 0.189, 0.1309, 0.6808], ["S", "4e", 0.2931, 0.6223, 0.283], ["S", "4e", 0.3655, 0.1749, 0.126], ["S", "4e", 0.4523, 0.5153, 0.7431], ["S", "4e", 0.4578, 0.1288, 0.4625]], "relaxed_in": "r²SCAN+rVV10", "starting_structure": "a measured one from the Crystallography Open Database"}, "ground_state": {"method": "r²SCAN+rVV10", "program": "our DFT code", "energy_above_hull_meV_per_atom": 0, "magnetic_order": "none"}, "notes_on_the_results": {"notes": ["Part of La 5d lies far down, among the s bands, which pull its lower mark down to −11.9 eV, and can pull its centre too, which comes out at −3.21 eV, so neither is given as a value.", "Part of P 3p lies far down, among the s bands, which pull its lower mark down to −12.7 eV, and can pull its centre too, which comes out at −7.50 eV, so neither is given as a value.", "The highest energy at which K 3p holds most of the states is −12.57 eV, with no empty range between that and the next filled states."]}, "run_times": {"this_property": ["Our DFT code, r²SCAN+rVV10 single point with density of states (56 atoms, 3×3×3 k-mesh, 144-point k-mesh for the density of states): 7.0 min on 16 vCPUs (AMD EPYC)."]}}